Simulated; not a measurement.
{"formula": "Zr5Si4", "space_group": "P4_12_12", "property": "dilute substitutional solute", "of": {"solute": "Ga"}, "method": {"name": "r²SCAN supercell, relaxed in a fixed cell and corrected for its strain", "program": "dft", "known_error": "In pure non-magnetic metals, plain r²SCAN missed 22 measured heats of solution by 0.13 eV on average and up to 0.5, 32 changes of volume by 0.6 Å³ and up to 3.8, with transition metals' the worst, and 18 bindings with a vacancy by 0.07 eV and up to 0.2, and all three heats at saturation were 0.3 to 0.7 eV too high; no compound was checked."}, "notes": ["One atom of Ga took the place of one of Si or Zr in a supercell of 72 atoms that repeats every 10.1 Å, and the atoms were relaxed in the fixed cell. Each of five unlike sites was calculated.", "An element's sites are numbered in the order in which the structure lists them."], "structure": {"cell": {"a": 7.14, "c": 13.063}, "sites": [["Zr", "4a", 0.1758, 0.1758, 0], ["Zr", "8b", 0.0009, 0.6485, 0.714], ["Zr", "8b", 0.0012, 0.855, 0.1233], ["Si", "8b", 0.052, 0.3, 0.8116], ["Si", "8b", 0.1479, 0.7951, 0.9279]], "relaxed_in": "r²SCAN", "starting_structure": "a calculated one from the Materials Project"}, "values": {"replaces": "Si", "site": ["Si", "8b", 0.1479, 0.7951, 0.9279], "heat_of_solution_from_its_element_eV": -0.59, "chemical_potential_of_the_replaced_atom_for_that_heat_from_its_element_eV": -1.24, "heat_of_solution_at_saturation_eV": 0.26, "change_of_volume_Å3_per_solute_atom": 2.8}, "ground_state": {"method": "r²SCAN", "program": "dft", "energy_above_hull_meV_per_atom": 0, "magnetic_order": "none"}, "notes_on_the_results": {"notes": ["Its heat of solution on Si2 is −0.59 eV, counted from α-Ga (space group Cmce), so dissolving it gives off heat. That is for the growth of the host that favours the solute most, with a chemical potential, counted from the element at 0 K, of −1.24 eV for Si, in equilibrium with solid ZrSi from the Materials Project and solid Zr₃Si₂ from the Materials Project. The heat would be −0.45 eV on Si1, 1.33 eV on Zr1, 2.11 eV on Zr3 and 2.75 eV on Zr2, in the growth that favours each. At saturation the heat on Si2 is 0.26 eV, with chemical potentials, counted from the elements at 0 K, of −0.85 eV for Ga and −1.24 eV for Si, in equilibrium with solid ZrSi from the Materials Project and solid Zr₂GaSi from Alexandria. That heat depends on how stable solid Zr₂GaSi really is, for which only a predicted structure was used. The higher the heat at saturation, the less dissolves.", "With the Ga on Si2, relaxing moves the nearest atoms: 1 Si by 0.01 Å outwards; 6 Zr by 0.03 Å outwards on average. The Ga ends 0.04 Å off the site, and as nearest neighbours has 1 Si at 2.53 Å and 6 Zr at 2.65 to 2.98 Å. By the cell's stress and the host's bulk modulus, each atom of Ga would swell the crystal by 2.8 Å³, or 15% of a mean atom's volume. This state has no moments, and no run started with one on the solute.", "On Si1 the Ga would change the volume by +2.7 Å³, and has 1 Si at 2.52 Å and 7 Zr at 2.72 to 2.86 Å. On Zr1 it would change the volume by −7.0 Å³, and has 6 Si at 2.76 to 3.10 Å and 8 Zr at 3.02 to 3.33 Å. On Zr3 it would change the volume by −3.5 Å³, ends 0.72 Å off the site, and has 4 Si at 2.49 to 2.70 Å and 2 Zr at 2.94 to 2.98 Å. On Zr2 it would change the volume by +2.6 Å³, ends 0.86 Å off the site, and has 4 Si at 2.65 to 3.15 Å and 3 Zr at 2.89 to 3.10 Å.", "No site between the atoms was calculated. Each cell was relaxed again after the Ga had been pushed 0.3 Å off its place, so that no symmetry could hold it. That gained no more than 0.02 eV. A lower form may still have been missed. Zero-point motion and the entropy of vibrations are left out."]}, "run_times": {"this_property": ["Choice of a supercell: 2 s on 16 vCPUs (AMD EPYC).", "r²SCAN single point, 3 runs (36 atoms, 192 k-points): 95 s to 2.1 min each on 4 vCPUs (Intel Xeon 6975P-C), summing to 5.6 min.", "r²SCAN single point, 10 runs (72 atoms): from 75 s (18 k-points, spin-polarised) to 3.9 min (96 k-points) on 16 vCPUs (AMD EPYC), summing to 25 min.", "r²SCAN relaxation in a fixed cell, 15 runs (72 atoms, 18 k-points): from 42 s (4 steps) to 1.7 min (7 steps) on 16 vCPUs (AMD EPYC), summing to 17 min.", "Together these used 12 vCPU-hours.", "Its runs, timed or not, include those on the perfect crystal, but not any shared ones behind its elements' energies and its competing phases."]}}